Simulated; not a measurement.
{"formula": "Zr8C4O", "space_group": "P-4m2", "property": "electric field gradients and quadrupole couplings", "method": {"name": "r²SCAN", "program": "dft", "known_error": "In our tests on 74 crystals, 83 quadrupole couplings of various elements lay typically 10% from the measured ones, and within 25% four times in five, though small ones can be far off."}, "notes": ["The gradients are for atoms at rest. Vzz is the tensor's principal value of largest size. A coupling is the size of eQVzz/h, for the isotope's tabulated quadrupole moment Q (Stone, IAEA, INDC(NDS)-0833, 2021). A site's number counts its element's sites in the structure's order."], "caution": "Some of these results are doubtful; see the notes after them.", "values": {"sites": {"Zr1": {"Vzz_1e21_V_per_m2": 13.4, "asymmetry": 0.82, "isotope": "91Zr", "quadrupole_coupling_size_MHz": 56.9, "highest_NQR_line_MHz": 15.5}, "Zr2": {"Vzz_1e21_V_per_m2": -15.7, "asymmetry": 0.64, "isotope": "91Zr", "quadrupole_coupling_size_MHz": 67.0, "highest_NQR_line_MHz": 18.8}, "Zr3": {"Vzz_1e21_V_per_m2": 16.0, "asymmetry": 0.6, "isotope": "91Zr", "quadrupole_coupling_size_MHz": 68.2, "highest_NQR_line_MHz": 19.3}, "Zr4": {"Vzz_1e21_V_per_m2": 13.2, "asymmetry": 0.98, "isotope": "91Zr", "quadrupole_coupling_size_MHz": 56.0, "highest_NQR_line_MHz": 14.9}, "C1": {"Vzz_1e21_V_per_m2": -0.22, "asymmetry": 0.0}, "C2": {"Vzz_1e21_V_per_m2": -0.32, "asymmetry": 0.0}, "C3": {"Vzz_1e21_V_per_m2": -0.41, "asymmetry": 0.73}, "O": {"Vzz_1e21_V_per_m2": 0.68, "asymmetry": 0.0, "Vzz_axis": "along c (towards a neighbouring Zr)", "isotope": "17O", "quadrupole_coupling_size_MHz": 0.423, "highest_NQR_line_MHz": 0.127}}}, "structure": {"cell": {"a": 4.634, "c": 9.59}, "sites": [["Zr", "2e", 0, 0, 0.2422], ["Zr", "2f", 0.5, 0.5, 0.2612], ["Zr", "2g", 0, 0.5, 0.0141], ["Zr", "2g", 0, 0.5, 0.487], ["C", "1a", 0, 0, 0], ["C", "1c", 0.5, 0.5, 0.5], ["C", "2g", 0, 0.5, 0.2442], ["O", "1b", 0.5, 0.5, 0]], "relaxed_in": "r²SCAN", "starting_structure": "a calculated one, made by putting other elements into a structure from the Materials Project or the Crystallography Open Database and relaxing it with the learned potential PET-OMat"}, "ground_state": {"method": "r²SCAN", "program": "dft", "energy_above_hull_meV_per_atom": 73, "magnetic_order": "none"}, "notes_on_the_results": {"notes": ["By Löwdin's projections, O's p orbital along the axis of Vzz holds 1.65 electrons, and the two across it 1.65 each on average. These counts move charge from anions to cations, so they compare only between sites with like neighbours, and to about 0.03 electron. In our tests an imbalance of under 0.2 electron followed the gradient poorly.", "At Zr1, Zr2, Zr3, Zr4, C1, C2 and C3, a coarser mesh of k-points may change the gradient by up to a quarter, or by 0.04 × 10²¹ V/m² where it is small.", "Where the asymmetry is near 1, Vzz's sign and axis say little."]}, "run_times": {"this_property": ["r²SCAN single point with electric field gradients (13 atoms, 968 k-points): 13 s on 16 vCPUs (AMD EPYC).", "r²SCAN single point with electric field gradients (13 atoms, 432 k-points): 20 s on 4 vCPUs (AMD EPYC).", "r²SCAN single point (13 atoms, 432 k-points): 27 s on 4 vCPUs (AMD EPYC).", "Together these used 6.6 vCPU-minutes."]}}